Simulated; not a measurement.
{"formula": "AuI", "space_group": "P4_2/ncm", "property": "relaxed structure and ground state", "method": {"name": "vdW-DF2", "program": "VASP 6.6.1", "in_general": "The crystal is relaxed with density functional theory in VASP, a plane-wave PAW code, using vdW-DF2, a nonlocal van der Waals functional, with spin. DFT starts from a learned potential's guess (PET-MAD or PET-OMat) where that lies near the starting structure, and from the starting structure too where the guess goes far. A few collinear magnetic orders are tried wherever a moment survives, and the relaxation keeps the starting symmetry unless such an order lowers it. All this is at 0 K, for perfectly ordered crystals, without zero-point energy, spin–orbit coupling or a Hubbard U. VASP gives the energies, forces and stresses, and our own optimiser moves the atoms and the cell, with the stress corrected for the finite cutoff.", "caveats": ["Spin–orbit coupling, which is left out, may narrow this gap. In our tests on 207 iodides, pooled over methods from PBE and r²SCAN to hybrids and G₀W₀, it took 0.2 eV off the gap in the median, and up to 0.5."]}, "values": {"volume_Å3_per_atom": 40.16, "density_g_per_cm3": 6.7, "formation_energy_eV_per_atom": -0.157, "band_gap_eV": 2.06, "least_direct_gap_eV": 2.06, "magnetic_order": "none"}, "structure": {"origin_choice": 2, "cell": {"a": 5.088, "c": 12.412}, "sites": [["Au", "4c", 0, 0, 0.5], ["I", "4e", 0.25, 0.25, 0.16]], "relaxed_in": "vdW-DF2", "starting_structure": "a measured one from the Crystallography Open Database", "before_relaxation": {"space_group": "P4_2/ncm", "origin_choice": 2, "cell": {"a": 4.35, "c": 13.73}, "sites": [["Au", "4c", 0, 0, 0.5], ["I", "4e", 0.25, 0.25, 0.153]]}}, "measured": ["Measured at an unlisted temperature: a = 4.350 Å and c = 13.730 Å (Wyckoff, Crystal Structures, volume 1, 1963; COD 9008986). The relaxed volume is 23.7% larger. In the measured cell, the relaxed fractional coordinates put every atom within 0.10 Å of its measured place. One Au atom's 4 nearest Au in the measured crystal lie at a mean of 3.08 Å, and in the relaxed one the same atoms lie at a mean of 3.60 Å. One Au atom's 2 nearest I in the measured crystal lie at a mean of 2.60 Å, and in the relaxed one the same atoms lie at a mean of 2.68 Å. Either the calculation or the measurement may be at fault, since published coordinates are often much less sure than the cell."], "notes_on_the_results": {"notes": ["Relaxed AuI: space group P4_2/ncm, 8 atoms in the primitive cell, 40.16 Å³ per atom, 6.70 g/cm³", "Neighbours: Au has 2 I at 2.68 Å (180° apart). I has 2 Au at 2.68 Å (84° apart). The shortest Au–Au distance is 3.60 Å.", "The strongest bonds, judged by their lengths, form chains, and the shortest contact between those is Au–Au at 3.60 Å.", "DFT ends in this structure from a learned potential's guess, which lay near the starting structure.", "Formation energy: −0.157 eV per atom, from fcc Au (space group Fm-3m) and solid I₂ (space group Cmce).", "Magnetism: no moments survive from a start with parallel spins.", "Band gap (vdW-DF2): 2.06 eV, direct, at Γ. Spin–orbit coupling, which is left out, may narrow this gap. In our tests on 207 iodides, pooled over methods from PBE and r²SCAN to hybrids and G₀W₀, it took 0.2 eV off the gap in the median, and up to 0.5."]}, "run_times": {"this_calculation": ["VASP, vdW-DF2 single point (8 atoms, 16 k-points, spin-polarised, light settings): 77 s on 16 vCPUs (AMD EPYC).", "The learned potential PET-OMat, finite-difference Hessian to precondition DFT's relaxation, 3 runs (8 atoms): 7 to 8 s each on 4 vCPUs (Intel Xeon), summing to 23 s.", "VASP, vdW-DF2 relaxation, 3 runs (8 atoms): from 94 s (16 k-points, 3 steps) to 5.7 min (16 k-points, 10 steps) on 16 vCPUs (AMD EPYC), summing to 11 min.", "VASP, vdW-DF2 single point with band energies (8 atoms, 32 k-points, bands at 46 k-points): 1.9 min on 16 vCPUs (AMD EPYC).", "Together these used 3.8 vCPU-hours."]}}